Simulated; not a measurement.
{"formula": "C2H8Ag2ClN5O3S2", "space_group": "P-1", "property": "effective masses", "method": {"name": "r²SCAN+rVV10 without spin–orbit coupling or phonons, as the bare bands' conductivity masses, averaged over each edge's carriers at 300 K", "program": "The DFT code and BoltzTraP2 26.3.1"}, "notes": ["A carrier's mass is the harmonic mean over directions.", "The distance to the next band is the least at one k-point, among the states within 0.1 eV of the edge.", "A density-of-states mass gives the effective density of states at 300 K, and can lie under the conductivity mass where a band isn't parabolic.", "Values are capped at 50 mₑ. A heavier mass is only rough, and the interpolation's noise can make it far too light.", "Coordinates of k are in the reciprocal axes of the conventional cell.", "The remaining notes are on the crystal's structure and ground state.", "r²SCAN+rVV10 puts Cu's and Ag's filled d levels too high, so such a compound's gap is typically 0.6 to 1.1 eV too narrow, and can close."], "caution": "Some of these results are doubtful; see the notes after them.", "values": {"electron_mass_mₑ": 16, "electron_masses_by_direction_mₑ": {"at 4° from b": 7.0, "at 16° from the normal to the ab plane": 40, "at 20° from a": "over 50"}, "electron_density_of_states_mass_mₑ": 12, "effective_density_of_conduction_states_at_300_K_per_cm3": 1e+21, "conduction_bottom_at": "Γ", "distance_to_the_next_conduction_band_eV": 0.05, "hole_mass_mₑ": 3.4, "hole_masses_by_direction_mₑ": {"at 18° from the normal to the bc plane": 2.0, "at 17° from b": 2.7, "normal to the ab plane": "over 50"}, "hole_density_of_states_mass_mₑ": 3.6, "effective_density_of_valence_states_at_300_K_per_cm3": 1.7e+20, "valence_top_at": "zone-boundary point k = (0, 0, 0.5)", "distance_to_the_next_valence_band_eV": 0.07}, "structure": {"cell": {"a": 6.396, "b": 7.456, "c": 11.606, "alpha": 86.06, "beta": 84.53, "gamma": 78.13}, "sites": [["Ag", "2i", 0.0173, 0.1255, 0.3415], ["Ag", "2i", 0.4455, 0.8456, 0.432], ["C", "2i", 0.467, 0.5799, 0.6902], ["C", "2i", 0.4803, 0.0503, 0.1586], ["O", "2i", 0.0092, 0.6089, 0.1407], ["O", "2i", 0.0261, 0.7847, 0.9836], ["O", "2i", 0.3117, 0.602, 0.0383], ["N", "2i", 0.1138, 0.6652, 0.0547], ["N", "2i", 0.3121, 0.9899, 0.8278], ["N", "2i", 0.3238, 0.4284, 0.332], ["N", "2i", 0.3927, 0.5256, 0.7937], ["N", "2i", 0.4048, 0.1806, 0.0818], ["H", "2i", 0.2077, 0.9278, 0.8802], ["H", "2i", 0.2366, 0.5186, 0.8101], ["H", "2i", 0.2189, 0.4897, 0.2736], ["H", "2i", 0.2489, 0.2027, 0.0637], ["H", "2i", 0.2538, 0.0885, 0.7681], ["H", "2i", 0.2648, 0.393, 0.4126], ["H", "2i", 0.4964, 0.4757, 0.8551], ["H", "2i", 0.506, 0.2547, 0.0366], ["S", "2i", 0.2902, 0.6524, 0.5842], ["S", "2i", 0.3078, 0.9243, 0.2373], ["Cl", "2i", 0.1507, 0.183, 0.5691]], "relaxed_in": "r²SCAN+rVV10", "starting_structure": "a measured one from the Crystallography Open Database"}, "ground_state": {"method": "r²SCAN+rVV10", "program": "dft", "energy_above_hull_meV_per_atom": 242, "magnetic_order": "none"}, "notes_on_the_results": {"notes": ["Electrons, whose edge lies at Γ: 7.04 mₑ at 4° from b, 39.6 at 16° from the normal to the ab plane and 58 at 20° from a, with a harmonic mean of 16.3. Their density-of-states mass, with all bands and valleys, is 12.0 mₑ. At the edge's own wavevector, the next band lies 0.33 eV higher. Among the states within 0.1 eV of the edge, that vertical distance falls to about 0.05 eV.", "The valence band comes within 0.02 eV of its top at Γ too.", "Holes, whose edge lies at the zone-boundary point k = (0, 0, 0.5): 1.96 mₑ at 18° from the normal to the bc plane, 2.67 at 17° from b and 190 normal to the ab plane, with a harmonic mean of 3.37. Their band comes within 0.02 eV of that edge at Γ, where the gap counts as direct. Their density-of-states mass, with all bands and valleys, is 3.60 mₑ. At the edge's own wavevector, the next band lies 0.20 eV lower. Among the states within 0.1 eV of the edge, that vertical distance falls to about 0.07 eV."], "on_the_method": {"known_error": "We have no test on bands as narrow as its electrons' and holes', whose masses depend strongly on the functional, and whose real carriers often hop as small polarons."}}, "run_times": {"this_property": ["r²SCAN+rVV10 single point with band energies, 5 runs (46 atoms, 18 k-points): from 25 s (bands at 55 k-points) to 63 s (bands at 320 k-points) on 16 vCPUs, summing to 3.9 min.", "BoltzTraP2, band interpolation and Boltzmann transport (46 atoms, 6 bands, 461 irreducible k-points): 4 s on 4 vCPUs (Intel Xeon).", "Together these used 63 vCPU-minutes."]}}